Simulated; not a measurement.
{"formula": "ScPt", "space_group": "Pm-3m", "property": "optical response and colour of a metal", "method": {"name": "r²SCAN", "program": "dft", "known_error": "In our tests on 21 metals, its reflectance near 633 nm missed the measured one by 4 percentage points in the median, but by 19 to 28 in copper, TiN and AuAl₂, and in an earlier test by 38 in VN."}, "notes": ["The spectrum is that of independent particles, without local fields or spin–orbit coupling. The free electrons' damping isn't calculated, but taken as 0.1 eV. The transitions between bands are smeared by 0.1 eV, and their lifetimes, which would smooth peaks and dips, are left out.", "A reflectance is a flat surface's at normal incidence, and the colour is that of its mirror reflection in daylight. They and ε are means over polarisations. The film is free-standing and has that mean ε, and the sunlight is AM1.5G. The sphere is far smaller than the wavelength, and a value for a range is a mean over photon energy. The dip is the lowest clear local minimum from 390 to 750 nm, and its place is only rough.", "The lowest plasmon is taken as the first energy at which ε₁ rises through zero with an ε₂ under 2, or under 5 if that zero is sharp. The strongest peak of energy loss can lie far higher.", "The remaining notes are on the crystal's structure and ground state.", "A real form can lie above another if it is made at high pressure or temperature. DFT can also misrank two forms, as r²SCAN puts rutile above anatase, and hcp Co above bcc."], "caution": "The crystal's structure or ground state is in some doubt; see the notes after the results.", "structure": {"cell": {"a": 3.285}, "sites": [["Sc", "1a", 0, 0, 0], ["Pt", "1b", 0.5, 0.5, 0.5]], "relaxed_in": "r²SCAN", "starting_structure": "a calculated one from the Alexandria database"}, "values": {"unscreened_plasma_energy_of_free_electrons_eV": 7.45, "lowest_plasmon_eV": 2.63, "interband_onset_eV": null, "width_of_clear_window_above_plasmon_eV": 0.0, "reflectance_percent": {"450 nm": 13, "550 nm": 56, "633 nm": 64, "650 nm": 64}, "permittivity_at_633_nm": {"ε1": -7.4, "ε2": 7.5}, "dip_in_reflectance": {"wavelength_nm": 450, "reflectance_percent": 12}, "interband_ε2": {"0.5 eV": 4.0, "0.75 eV": 2.4, "1 eV": 8.7, "1.25 eV": 7.3, "1.5 eV": 6.4, "2 eV": 6.4, "3 eV": 2.6, "5 eV": 21}, "plasmonic_quality_−ε1/ε2_at_633_nm": 0.98, "colour_CIELAB": {"L*": 79, "a*": -7, "b*": 49, "C*": 50}, "sunlight_absorbed_by_an_opaque_piece_percent": 34, "daylight_through_a_10_nm_film_percent": 56, "absorption_of_a_small_sphere_in_water_um2_per_um3": {"400 to 700 nm": 33, "700 to 1350 nm": 5.3}, "mean_interband_ε2_from_800_to_2500_nm": 5.8}, "ground_state": {"method": "r²SCAN", "program": "dft", "energy_above_hull_meV_per_atom": 15, "magnetic_order": "none"}, "notes_on_the_results": {"notes": ["With the transitions between bands, the lowest plasmon lies at 2.63 eV, where the mean ε₁ rises through zero and ε₂, with the free electrons' part, is 2.5. With such a loss a zero counts only if its width is under a fifth of its energy, and this one's width is 0.36 eV.", "Up to 8 eV, the mean ε₂ of the transitions between bands has local peaks of 10 at 1.1 eV and 23 at 4.8 eV. It is already over 1 at 0.3 eV, the lowest energy that is looked at, so no onset is given. It is over 1 at the plasmon, so no clear window, in which it would stay under 1, opens there.", "Between 0.5 and 5 eV, a small sphere of it in water absorbs with its most prominent peak at 2.45 eV, where its cross-section for each volume is 71 μm² per μm³ and ε is −2.6 + 3.4i. The sphere's plasmon needs ε₁ near −3.5 and a small ε₂.", "The remaining notes are on the crystal's structure and ground state.", "The crystal's relaxation began in space group Pmma with 4 atoms in the primitive cell, and ended within 0.03 Å of the higher symmetry of space group Pm-3m.", "The crystal lies 15 meV per atom above another structure of this formula, one from OQMD in space group Cmcm."]}, "run_times": {"this_property": ["r²SCAN single point with independent-particle optics (2 atoms, 13×13×13 k-mesh, 38 bands, k·p interpolation between the k-points): 18 s on 4 vCPUs (Intel Xeon)."]}}